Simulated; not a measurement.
{"formula": "Ca2AgGa4Al3", "space_group": "P-4m2", "property": "orbital make-up of the electronic states", "method": {"name": "r²SCAN, with Löwdin's projections of the states", "program": "our DFT code", "known_error": "In our tests on 61 crystals, our DFT code and VASP agreed within 0.05 eV on a centre and 1 point on a share nine times in ten, but another choice of orbitals often changes a share by 10 to 60% of itself, and typically moves a centre by 0.1 eV, or by 0.3 for an early metal's d and 0.7 for a metal's p."}, "notes": ["Our DFT code projects the states on free atoms' orbitals, made orthogonal by Löwdin's method, and our own script averages over energy, so counts and shares are approximate.", "A shell's centre is the mean energy of the middle 80% of its filled states, over all its element's atoms, and its marks are the means around their 10% and 90% points. Its count includes its share of the bonds, so a formally empty shell has one too.", "Energies are from the Fermi level, and states are counted down to −12 eV, or −17 for Ga 4s, Ga 4p and Al 3p. A shell may have gaps between its marks, so its centre is a mean and needn't be a level. Weight in a distant band can pull a mark far out, and the centre too.", "Densities of states are of both spins, and are converged to about 5%, except beside narrow peaks and in dips. Those at the Fermi level are averaged over about 0.1 eV, so beside a steep edge they take in its tail.", "The rest of the states lies in shells that aren't named, such as most elements' outer s, or in no orbital, as between the atoms. Most metals' empty p shells aren't projected on, so their neighbours' counts and shares take in part of that weight.", "The empty d shell of Ca is projected on for the shares, and not for the counts.", "The d shell of Ca is wide enough to take in part of the neighbours' states, so its weight at the Fermi level can be too high."], "structure": {"cell": {"a": 4.256, "c": 11.091}, "sites": [["Ca", "2g", 0, 0.5, 0.2491], ["Ag", "1a", 0, 0, 0], ["Ga", "1c", 0.5, 0.5, 0.5], ["Ga", "1d", 0, 0, 0.5], ["Ga", "2g", 0, 0.5, 0.8603], ["Al", "1b", 0.5, 0.5, 0], ["Al", "2g", 0, 0.5, 0.6358]], "relaxed_in": "r²SCAN", "starting_structure": "a calculated one from the Alexandria database"}, "values": {"filled_shells": {"Ag 4d": {"electrons_per_atom": 9.7, "centre_eV": -5.31, "lower_mark_eV": -6.1, "upper_mark_eV": -4.1}, "Ga 4s": {"electrons_per_atom": 1.1, "centre_eV": -6.68, "lower_mark_eV": -9.5, "upper_mark_eV": -2.1}, "Ga 4p": {"electrons_per_atom": 2.5, "centre_eV": -3.0, "lower_mark_eV": -7.1, "upper_mark_eV": -0.6}, "Al 3p": {"electrons_per_atom": 2.3, "centre_eV": -3.48, "lower_mark_eV": -8.1, "upper_mark_eV": -0.8}}, "states_at_the_fermi_level_per_eV_per_atom": 0.22, "mean_states_per_eV_per_atom_in_ranges_from_the_fermi_level": {"−1.5 to 0 eV": 0.39, "−0.3 to 0 eV": 0.27, "0 to 0.3 eV": 0.21, "0 to 1.5 eV": 0.29}, "shares_at_the_fermi_level_percent": {"Ga 4p": 45, "Ca 3d": 19, "Al 3p": 19, "Ga 4s": 8, "Ag 4d": 3, "the rest": 7}, "states_at_the_fermi_level_per_eV_per_atom_of_its_element": {"Ca 3d": 0.21, "Ag 4d": 0.062, "Ga 4s": 0.043, "Ga 4p": 0.25, "Al 3p": 0.14}}, "ground_state": {"method": "r²SCAN", "program": "our DFT code", "energy_above_hull_meV_per_atom": 39, "magnetic_order": "none"}, "notes_on_the_results": {"notes": ["Within 1.5 eV of the Fermi level the density of states, per eV and atom and averaged over about 0.1 eV, is highest (0.57) at +1.30 eV. Within 1.5 eV of the Fermi level it is lowest (0.12) at +0.85 eV."]}, "run_times": {"this_property": ["Our DFT code, r²SCAN single point with density of states, 2 runs (10 atoms, 256 k-points, 1,536-point k-mesh for the density of states): 19 to 39 s each on 16 vCPUs.", "Of these, the runs added for the analysis of the shells (methods run: r²SCAN) used 10 vCPU-minutes.", "Of these, the runs added for the analysis of the Fermi level (methods run: r²SCAN) used 5.1 vCPU-minutes.", "A calculation may also rest on runs that weren't added for it."]}}